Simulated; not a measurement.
{"formula": "Ta10W", "space_group": "C2/m", "property": "electric field gradients and quadrupole couplings", "method": {"name": "r²SCAN", "program": "dft", "known_error": "In our tests on 74 crystals, 83 quadrupole couplings of various elements lay typically 10% from the measured ones, and within 25% four times in five, though small ones can be far off."}, "notes": ["Spin–orbit coupling is left out, which can move the gradients at and beside Ta and W. In our tests it moved some heavy elements' by next to nothing, and Bi's in Bi₂Se₃ by over half."], "caution": "Some of these results are doubtful; see the notes after them.", "values": {"sites": null}, "structure": {"cell": {"a": 13.58, "b": 4.657, "c": 7.156, "beta": 120}, "sites": [["Ta", "4i", 0.0892, 0, 0.4467], ["Ta", "4i", 0.18, 0, 0.9099], ["Ta", "4i", 0.274, 0, 0.3669], ["Ta", "4i", 0.3667, 0, 0.8225], ["Ta", "4i", 0.4534, 0, 0.2754], ["W", "2a", 0, 0, 0]], "relaxed_in": "r²SCAN", "starting_structure": "a guess, made by putting other elements into another crystal's structure, and relaxing or resizing it with learned potentials"}, "ground_state": {"method": "r²SCAN", "program": "dft", "energy_above_hull_meV_per_atom": 13, "magnetic_order": "none"}, "notes_on_the_results": {"notes": ["The gradients are for atoms at rest. Vzz is the tensor's principal value of largest size, in 10²¹ V/m², and η its asymmetry. C_Q is the size of eQVzz/h, for ¹⁸¹Ta, which has spin 7/2 and Q = +3170 mb (Stone, IAEA, INDC(NDS)-0833, 2021). A site's number counts its element's sites in the structure's order. None is given as a value, since a gradient at Ta didn't settle.", "At Ta1, Vzz = −2.67 at 13° to its shortest bond (to W) and η = 0.52, so ¹⁸¹Ta has C_Q = 205 MHz and its highest NQR line at 42.6 MHz. A coarser mesh of k-points changes it by 15%.", "At Ta2, Vzz = −3.23 along a (along its bonds to Ta and W) and η = 0.23, so ¹⁸¹Ta has C_Q = 248 MHz and its highest NQR line at 52.8 MHz. A coarser mesh of k-points changes it by 11%.", "The gradient at Ta3 didn't settle, since its Vzz of about −0.21 changes by 0.35 on a coarser mesh of k-points.", "At Ta4, Vzz = −4.22 along b and η = 0.28, so ¹⁸¹Ta has C_Q = 324 MHz and its highest NQR line at 68.8 MHz. A coarser mesh of k-points changes it by 7%.", "The gradient at Ta5 didn't settle, since its Vzz of about −0.52 changes by 0.29 on a coarser mesh of k-points.", "By Löwdin's projections, Ta1's d orbitals hold 4.11 electrons, and dxy + dx²−y² − (dxz + dyz)/2 − dz² is +0.03, with z along the axis of Vzz; Ta2's d orbitals hold 4.11 electrons, and dxy + dx²−y² − (dxz + dyz)/2 − dz² is +0.02, with z along the axis of Vzz; Ta4's d orbitals hold 4.09 electrons, and dxy + dx²−y² − (dxz + dyz)/2 − dz² is +0.03, with z along the axis of Vzz. These counts move charge from anions to cations, so they compare only between sites with like neighbours, and to about 0.03 electron. A positive imbalance makes Vzz more positive, but uneven p orbitals, which aren't counted, often outweigh it.", "Vzz at other sites: W −1.35.", "At another element's site that isn't called unsure, a coarser mesh of k-points may change the gradient by up to a quarter, or by 0.04 × 10²¹ V/m² where it is small."]}, "run_times": {"this_property": ["r²SCAN single point with electric field gradients, 2 runs (11 atoms): 13 s (525 k-points) and 17 s (960 k-points) on 16 vCPUs (AMD EPYC).", "r²SCAN single point (11 atoms, 525 k-points): 13 s on 16 vCPUs (AMD EPYC).", "Together these used 11 vCPU-minutes."]}}